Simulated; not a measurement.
{"formula": "SrFe2As2", "space_group": "I4/mmm", "property": "vacancy", "of": {"defect": "Sr vacancy", "charge": 0}, "method": {"name": "r²SCAN supercell, relaxed in a fixed cell", "program": "dft", "known_error": "In 25 pure metals the vacancy's energy was 0.3 eV from the measured one on average and up to 1.1 eV off; no alloy or metallic compound was checked, and of magnetic compounds only two oxides, whose O vacancies were 0.3 and 0.9 eV too high."}, "notes": ["It is in an antiferromagnetic supercell of 60 atoms that repeats every 11.0 Å.", "In the compound the chemical potential of Sr is at most its element's, and wherever it is lower, the vacancy costs less by as much.", "The remaining notes are on the crystal's structure and ground state.", "In square sheets of Fe in tetrahedra, r²SCAN gives moments that are too large, and often a gap. Real crystals with such sheets are mostly metals, with smaller moments or, as in FeSe and LiFeAs, no magnetic order.", "r²SCAN can give a metal moments that are too large, or that the real one lacks, and can choose the wrong order."], "caution": "Some of these results are doubtful; see the notes after them.", "values": {"formation_energy_with_its_atom_put_in_its_element_eV": 3.16, "the_same_with_no_atom_moved_eV": 3.36, "element_as": "fcc Sr (space group Fm-3m, ferromagnetic in r²SCAN, unlike the real metal; the moments lower that metal by about 8 meV per Sr atom)", "change_of_net_moment_muB": 0.0}, "structure": {"cell": {"a": 3.973, "c": 12.663}, "sites": [["Sr", "2a", 0, 0, 0], ["Fe", "4d", 0, 0.5, 0.25], ["As", "4e", 0, 0, 0.3611]], "relaxed_in": "r²SCAN", "starting_structure": "a measured one from the Crystallography Open Database"}, "ground_state": {"method": "r²SCAN", "program": "dft", "energy_above_hull_meV_per_atom": 0, "magnetic_order": "antiferromagnetic"}, "notes_on_the_results": {"notes": ["Relaxing moves the nearest atoms: 8 As by 0.03 Å outwards; 8 Fe by 0.03 Å outwards.", "The defect shifts the Fermi level of so small a cell, so the energy can lie 0.5 eV above a lone defect's.", "A learned potential (PET-OMat) gave DFT its first guess, and found no other low minimum by pushing the atoms around this vacancy.", "The remaining notes are on the crystal's structure and ground state.", "In its magnetic order, a distortion strains the crystal by up to 2.1%, which is averaged out in the structure that is given."]}, "run_times": {"this_property": ["The learned potential PET-OMat, relaxations of a supercell with a vacancy (59 atoms, 1 defect position): 36 s on 16 vCPUs (AMD EPYC).", "r²SCAN relaxation in a fixed cell, 2 runs (16 k-points, spin-polarised, 4 steps): 66 s (59 atoms) and 68 s (60 atoms) on 16 vCPUs (AMD EPYC).", "r²SCAN single point, 3 runs (spin-polarised): from 43 s (59 atoms, 16 k-points) to 4.0 min (59 atoms, 144 k-points) on 16 vCPUs (AMD EPYC), summing to 6.1 min.", "r²SCAN single point (10 atoms, 96 k-points, spin-polarised): 10 s on 4 vCPUs (AMD EPYC).", "Together these used 2.4 vCPU-hours.", "Its runs, timed or not, include those on the perfect crystal, but not any shared ones behind its element's energy."]}}